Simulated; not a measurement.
{"formula": "BaCaO2", "space_group": "Pnma", "property": "point defect", "of": {"defect": "Cl on O's site", "site": ["O", "4c", 0.1561, 0.25, 0.752]}, "method": {"name": "r²SCAN supercell at one k-point, searched from several starting structures in PBEsol, relaxed in VASP, given its energies by single points in our DFT code, corrected for its size, and set against HSE06's band edges", "program": "VASP 6.6.1 for the supercells' structures, with our DFT code for their energies, our DFT code for the band edges and the permittivity, and pydefect 0.10.1 for the correction", "known_error": "Twenty donors' levels were 0.15 eV from measured ones on average, but the seven deeper than 0.1 eV were 0.4 off and the worst 1.4; formation energies were 0.5 eV off for Schottky and Frenkel pairs, nearly all in halides, and a like calculation of neutral oxygen vacancies was 0.8 eV off. All those tests but the oxygen vacancies' had VASP's energies for the supercells, and not our DFT code's. The cells weren't relaxed again in our DFT code, which would usually change the energies only slightly."}, "notes": ["Charges from +1 to −1 were calculated, in a supercell of 64 atoms whose images lie 9.7 Å apart. There, at one mean-value k-point, away from Γ, VASP relaxed eleven defect structures with PBEsol, and then, with r²SCAN, the best at each charge that the defect held. A relaxation stops, often at its first step in the second functional, once it is predicted to gain under 4 meV more in the first or 8 meV in the second, and that gain is counted. One that runs out of steps may have up to 50 meV left. The size correction (after Kumagai and Oba) uses a static permittivity of 15.0 to 18.8 by axis. Of two sites it is on the one that is lowest at a charge of +1, by 0.12 eV in PBEsol. Its other charges were started only there, and on another site its levels may differ.", "The remaining notes are on the crystal's structure and ground state.", "The gap in r²SCAN is typically 20 to 30% too narrow, by our tests."], "caution": "Some of these results are doubtful; see the notes after them.", "values": {"host_band_gap_eV": 4.27, "stable_charges": [1, 0], "further_charges_may_be_stable": true, "transition_levels": [{"charges": "+1/0", "above_valence_band_eV": null, "below_conduction_band_eV": null}], "formation_energy_with_fermi_level_at_valence_band_top_eV": {"+1": -1.83, "0": null}, "formation_energy_with_fermi_level_in_mid_gap_eV": 0.3, "growth_for_these_energies": {"favours_the_defect": "most", "chemical_potentials_from_elements_at_0_K_eV": {"Cl": -4.55, "O": -5.46}, "in_equilibrium_with": ["the phases into which the crystal would decompose, in its place", "solid BaO from the Materials Project", "solid Ba₂O from our own calculations", "solid Ba₂OCl₂ (structure by analogy)"]}, "unpaired_electrons": {"+1": 0, "0": 1}}, "structure": {"cell": {"a": 6.256, "b": 3.713, "c": 12.127}, "sites": [["Ba", "4c", 0.0896, 0.25, 0.1421], ["Ca", "4c", 0.413, 0.25, 0.8926], ["O", "4c", 0.1561, 0.25, 0.752], ["O", "4c", 0.2158, 0.25, 0.4817]], "relaxed_in": "r²SCAN", "starting_structure": "a calculated one from the Materials Project"}, "ground_state": {"method": "r²SCAN", "program": "our DFT code", "energy_above_hull_meV_per_atom": 59, "magnetic_order": "none"}, "notes_on_the_results": {"notes": ["Aligned by the mean electrostatic potential, HSE06's valence-band top lies 0.72 eV below r²SCAN's, and its conduction-band bottom 0.33 eV above r²SCAN's, whose gap is 3.22 eV with the supercell's settings. Unless it is said below, a deep level stays put while those edges move, so its depth changes by that edge's shift.", "The formation energies and levels are from single points in our DFT code with r²SCAN, at the same k-point, on the structures that VASP relaxed: the perfect cell's and the defect's at a charge of +1, and also as the trapped electron distorts it. The elements' energies are our DFT code's too, as the chemical potentials are. The structures, the spins, the orbitals that decide which states count and the relaxation that follows a capture are VASP's. So are r²SCAN's own gap and band edges above.", "It isn't known whether the defect can turn negative.", "At a charge of +1, it has 2 Ca at 2.61 Å, 4 Ba at 2.99 Å and 2 O at 3.12 Å, where O had 2 Ca at 2.33 Å, 4 Ba at 2.73 to 2.78 Å and 2 O at 3.13 Å. At a charge of 0 the defect has the localised electron. It is shared by two Ba, which close from 4.08 to 3.90 Å and hold 26% and 14% of its orbital.", "These energies put the crystal 59 meV per atom above its competing phases of other formulas, so it is taken as level with them, which narrows the chemical potentials' range or fixes them.", "The following capture's numbers are only for information, and aren't settled, since the energy of one of its two charges isn't. At a charge of 0 the defect can capture a hole from the valence-band top, which frees 4.07 eV. The atoms then move, and give 1.07 eV to phonons, so the emission peaks at 3.01 eV. Of that relaxation, 0.37 eV is the correction for the cell's size, mostly for the ions' polarisation beyond it. The motion and its forces are only those within the cell. By the forces that set off that motion, the phonons' mean energy is 45 meV, and so the Huang–Rhys factor is 24. That makes the band 0.52 eV wide at half its height in the cold, and 0.62 eV at 300 K. The two states' parabolas cross 2.1 eV up, which is the classical barrier to capture without light. Any error in HSE06's gap passes into these energies.", "At a charge of −1 the extra electrons spread widely from each of the search's usual starting structures that settled in PBEsol, whose conduction band lies too low. So four distorted starting structures were relaxed again at a k-point where that band lies 0.46 eV higher. None gave a settled structure with those electrons localised in the gap. A DX centre isn't ruled out.", "At a charge of 0 the electron is loosely trapped. In our tests such ones came out up to 1.1 eV deeper than in HSE06, so that charge's energy and levels aren't settled.", "These numbers aren't settled, and are only for information. With the Fermi level at the valence-band top, the formation energy came out at 2.24 eV at a charge of 0. A localised carrier's energy is from an orbital of the distorted cell without it, and moves with its band edge from r²SCAN to HSE06. Counted from the valence-band top, the runs put the level (+1/0) at 4.07 eV.", "Cl₂ and O₂ are taken as no richer than at 1000 K and 1 bar, and all else is at 0 K. With the Fermi level less than 1.83 eV above the valence-band top its energy is below zero, so it would form until it had pushed the Fermi level back. No growth is in equilibrium with so unstable a crystal. Its own atoms' chemical potentials are on average 0.06 eV higher than those that are used, and one element's may be many times that, which would shift the formation energies, but not the levels. The supercell's shape and volume were held, and the strain around this Cl reaches its images, so the formation energies may be too high or too low.", "Only the nearest neighbours are listed, so longer bonds may be left out. HSE06 often makes so wide a gap too narrow, by a few tenths of an eV or, in the widest, by over 2 eV, so levels may lie further from one edge or both than is given, and one just inside the true gap may be missed. The edges' error also passes into the formation energies of charged states, and of those with a shallow or localised carrier."]}, "run_times": {"this_property": ["Our DFT code, r²SCAN single point (16 atoms, 30 k-points): 11 s on 4 vCPUs (AMD EPYC).", "Our DFT code, HSE06 single point with band energies (16 atoms, 30 k-points, bands at 1 k-point): 40 s on 16 vCPUs (AMD EPYC).", "Our DFT code, r²SCAN single point with band energies (16 atoms, 64 k-points, bands at 4 k-points): 14 s on 4 vCPUs (AMD EPYC).", "Our DFT code, r²SCAN DFPT Γ-point phonons, permittivity and Born charges with their ground state (16 atoms, 30 k-points, further k-points of its own for the field's response): 34 s on 16 vCPUs (AMD EPYC).", "pydefect, finite-size charge corrections, 15 runs: 2 to 3 s each on 4 vCPUs (AMD EPYC), summing to 35 s.", "Our DFT code, r²SCAN single point, 3 runs (64 atoms, 1 k-point): from 17 s to 36 s (charged cell) on 4 vCPUs (Intel Xeon), summing to 86 s.", "Our DFT code, r²SCAN single point with band energies (16 atoms, 64 k-points, bands at 14 k-points): 82 s on 4 vCPUs (Intel Xeon).", "Its runs, timed or not, include those on the perfect crystal, and any on an element, but not those behind its hull of competing phases."]}}